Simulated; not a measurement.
{"series": "The coherent twin boundary on (1 1 1) in diamond-cubic Ge, by biaxial strain", "what_changes": "the biaxial strain", "about": "These values are gathered from the members' own records, and the series may have further members that aren't given here. A pair of members is compared in the methods that have both. The methods disagree on it if two put it in opposite orders, each by more than any stated margin, and it's otherwise too close to tell if one is within that margin. Signs are counted likewise. A percentage is null where the mean size is within the margin. Agreement between methods doesn't show that they're right.", "quantities": [{"quantity": "the fault's energy, in mJ/m²", "methods_and_checks": [{"for": ["−2% of biaxial strain", "+2% of biaxial strain"], "about": "r²SCAN relaxed a member in the DFT code, with plane waves and PAW, and any other functional is a single point on that structure, scaled to its own volume but for HSE06 and TASK. The strain lies in the fault's plane, and the crystal is free along the normal. Against measured intrinsic, I2 and single Shockley faults in 20 semiconductors, the median error was 10% (6 mJ/m²) in r²SCAN, 11% in HSE06, 18% in PBEsol and 29% in LDA. r²SCAN missed by a factor of 1.7 to 4.6 in ZnO, where it was low, and in GaN, InN, BeO, ZnS and ZnSe, where it was high. Other stackings' energies weren't checked. The effect of strain or of carriers hasn't been checked against measurements."}, {"for": ["none"], "about": "r²SCAN relaxed a member in the DFT code, with plane waves and PAW, and any other functional is a single point on that structure, scaled to its own volume but for HSE06 and TASK. Against measured intrinsic, I2 and single Shockley faults in 20 semiconductors, the median error was 10% (6 mJ/m²) in r²SCAN, 11% in HSE06, 18% in PBEsol and 29% in LDA. r²SCAN missed by a factor of 1.7 to 4.6 in ZnO, where it was low, and in GaN, InN, BeO, ZnS and ZnSe, where it was high. Other stackings' energies weren't checked."}], "members": [{"member": "−2% of biaxial strain", "r2SCAN": 25.3, "HSE06": 22.4, "PBEsol": 21.7, "LDA": 21.3}, {"member": "none", "r2SCAN": 35.4, "HSE06": 31.5, "PBEsol": 31.3, "LDA": 31.7}, {"member": "+2% of biaxial strain", "note": "In HSE06 the DFT code warned of gap_may_close. That is a numerical caution on a cell with little or no gap, and not a finding.", "r2SCAN": 45.9, "HSE06": 40.8, "PBEsol": 40.2, "LDA": 41.4}], "agreement": {"margin": 2.0, "all methods": {"on_each_member's_sign": {"agree": 3, "disagree": 0}, "on_each_pair's_order": {"agree": 3, "disagree": 0}}, "HSE06 against r2SCAN": {"on_each_member's_sign": {"agree": 3, "disagree": 0}, "on_each_pair's_order": {"agree": 3, "disagree": 0}, "mean_difference": -3.97, "mean_absolute_difference_as_percent_of_the_mean_size": 11.2, "mean_absolute_difference_in_changes_between_members_as_percent_of_their_mean_size": 10.7}, "PBEsol against r2SCAN": {"on_each_member's_sign": {"agree": 3, "disagree": 0}, "on_each_pair's_order": {"agree": 3, "disagree": 0}, "mean_difference": -4.47, "mean_absolute_difference_as_percent_of_the_mean_size": 12.6, "mean_absolute_difference_in_changes_between_members_as_percent_of_their_mean_size": 10.2}, "LDA against r2SCAN": {"on_each_member's_sign": {"agree": 3, "disagree": 0}, "on_each_pair's_order": {"agree": 3, "disagree": 0}, "mean_difference": -4.07, "mean_absolute_difference_as_percent_of_the_mean_size": 11.4, "mean_absolute_difference_in_changes_between_members_as_percent_of_their_mean_size": 3.9}}}, {"quantity": "the narrowing of the gap in the repeated cell, in eV", "methods_and_checks": [{"for": ["−2% of biaxial strain", "+2% of biaxial strain"], "about": "Repeating the fault confines an edge that it doesn't bind, which lessens a narrowing or makes it negative. A lone fault has no such part. r²SCAN relaxed a member in the DFT code, with plane waves and PAW, and any other functional is a single point on that structure, scaled to its own volume but for HSE06 and TASK. Against 12 measured falls of an exciton's energy at stacking faults, HSE06's narrowing had a median error of 23% (0.03 eV). It was within 15% for six of seven faults in 4H-SiC and 78% too large for the (4,1) fault, and 31 to 52% too small in GaN, ZnO and GaAs. Other boundaries' levels weren't checked. Cells half as long again moved five narrowings by 0.02 eV (14%) on average, and more than doubled 3C-SiC's, which is polar. The effect of strain or of carriers hasn't been checked against measurements."}, {"for": ["none"], "about": "Repeating the fault confines an edge that it doesn't bind, which lessens a narrowing or makes it negative. A lone fault has no such part. r²SCAN relaxed a member in the DFT code, with plane waves and PAW, and any other functional is a single point on that structure, scaled to its own volume but for HSE06 and TASK. Against 12 measured falls of an exciton's energy at stacking faults, HSE06's narrowing had a median error of 23% (0.03 eV). It was within 15% for six of seven faults in 4H-SiC and 78% too large for the (4,1) fault, and 31 to 52% too small in GaN, ZnO and GaAs. Other boundaries' levels weren't checked. Cells half as long again moved five narrowings by 0.02 eV (14%) on average, and more than doubled 3C-SiC's, which is polar."}], "members": [{"member": "−2% of biaxial strain", "HSE06": -0.031, "r2SCAN": -0.036, "TASK": -0.038}, {"member": "none", "HSE06": 0.055, "r2SCAN": 0.009, "TASK": 0.04}, {"member": "+2% of biaxial strain", "note": "In HSE06 the DFT code warned of gap_may_close. That is a numerical caution on a cell with little or no gap, and not a finding.", "HSE06": 0.048, "TASK": 0.045}], "agreement": {"margin": 0.01, "all methods": {"on_each_member's_sign": {"agree": 2, "disagree": 0, "too_close_to_tell": 1}, "on_each_pair's_order": {"agree": 2, "disagree": 0, "too_close_to_tell": 1}}, "TASK against HSE06": {"on_each_member's_sign": {"agree": 3, "disagree": 0}, "on_each_pair's_order": {"agree": 2, "disagree": 0, "too_close_to_tell": 1}, "mean_difference": -0.00833, "mean_absolute_difference_as_percent_of_the_mean_size": 18.7, "mean_absolute_difference_in_changes_between_members_as_percent_of_their_mean_size": 14.0}, "r2SCAN against HSE06": {"on_each_member's_sign": {"agree": 1, "disagree": 0, "too_close_to_tell": 1}, "on_each_pair's_order": {"agree": 1, "disagree": 0}, "mean_difference": -0.0255, "mean_absolute_difference_as_percent_of_the_mean_size": 59.3, "mean_absolute_difference_in_changes_between_members_as_percent_of_their_mean_size": 47.7}}}]}